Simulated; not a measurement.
{"formula": "Nb2Te", "space_group": "P4/nmm", "property": "optical response and colour of a metal", "method": {"name": "r²SCAN+rVV10", "program": "our DFT code", "known_error": "In our tests on 21 metals, its reflectance near 633 nm missed the measured one by 4 percentage points in the median, but by 19 to 28 in copper, TiN and AuAl₂, and in an earlier test by 38 in VN."}, "notes": ["The spectrum is that of independent particles, without local fields or spin–orbit coupling. The free electrons' damping isn't calculated, but taken as 0.1 eV. The transitions between bands are smeared by 0.1 eV, and their lifetimes, which would smooth peaks and dips, are left out.", "A reflectance is a flat surface's at normal incidence, and the colour is that of its mirror reflection in daylight. They and ε are means over polarisations. The film is free-standing and has that mean ε, and the sunlight is AM1.5G. The sphere is far smaller than the wavelength, and a value for a range is a mean over photon energy. The dip is the lowest clear local minimum from 390 to 750 nm, and its place is only rough.", "Local fields would change ε most for light polarised perpendicular to its layers.", "The lowest plasmon is taken as the first energy at which ε₁ rises through zero with an ε₂ under 2, or under 5 if that zero is sharp. The strongest peak of energy loss can lie far higher. Over 8 eV ε₁ often grazes zero, so the plasmon can be many eV wide, and another zero could have counted. Its energy hasn't been tested against measurement."], "values": {"unscreened_plasma_energy_of_free_electrons_eV": 2.51, "least_unscreened_plasma_energy_over_polarisations_eV": 1.8, "polarisation_of_plasmon_and_onset": "across c", "lowest_plasmon_eV": 20.38, "interband_onset_eV": null, "reflectance_percent": {"450 nm": 46, "550 nm": 51, "633 nm": 56, "650 nm": 56}, "permittivity_at_633_nm": {"ε1": 1.8, "ε2": 24}, "dip_in_reflectance": {"wavelength_nm": 480, "reflectance_percent": 45}, "interband_ε2": {"0.5 eV": 50, "0.75 eV": 44, "1 eV": 37, "1.25 eV": 30, "1.5 eV": 26, "2 eV": 24, "3 eV": 16, "5 eV": 12}, "colour_CIELAB": {"L*": 77, "a*": 4, "b*": 5, "C*": 6}, "sunlight_absorbed_by_an_opaque_piece_percent": 45, "daylight_through_a_10_nm_film_percent": 25, "width_of_hyperbolic_range_eV": 0.0, "absorption_of_a_small_sphere_in_water_um2_per_um3": {"400 to 700 nm": 12, "700 to 1350 nm": 4.2}, "mean_interband_ε2_from_800_to_2500_nm": 37}, "structure": {"origin_choice": 2, "cell": {"a": 3.48, "c": 10.7}, "sites": [["Nb", "2c", 0.25, 0.25, 0.0704], ["Nb", "2c", 0.25, 0.25, 0.7825], ["Te", "2c", 0.25, 0.25, 0.3528]], "relaxed_in": "r²SCAN+rVV10", "starting_structure": "a calculated one, made by putting other elements into a structure from the Materials Project or the Crystallography Open Database and relaxing it with the learned potential PET-OMat"}, "ground_state": {"method": "r²SCAN+rVV10", "program": "our DFT code", "energy_above_hull_meV_per_atom": 3, "magnetic_order": "none"}, "notes_on_the_results": {"notes": ["The free electrons' plasma energy is 2.51 eV (2.8 across c and 1.8 along c). The plasmon is given for light polarised across c, where the crystal conducts best. That polarisation's ε₁ first rises through zero at 0.54 eV, but with an ε₂ of 69 that is too damped to count as a plasmon. The lowest zero that is sharp, or has little loss, is the plasmon at 20.38 eV.", "Up to 8 eV, the mean ε₂ of the transitions between bands has a local peak of 18 at 3.3 eV. For light polarised across c, the ε₂ of the transitions between bands is already over 1 at 0.3 eV, the lowest energy that is looked at, so no onset is given. A clear window, in which it stays under 1 just above the plasmon, is looked for only where the plasmon lies under 5 eV.", "At 633 nm, by axis, ε is −0.58 + 26i across c and 6.5 + 22i along c. Depending on the polarisation, it reflects 58% across c and 51% along c, a contrast of 7 points.", "The absorption of a small sphere of it in water has no strong, clear peak between 0.5 and 5 eV, but rises to 46 μm² per μm³ by 5 eV. The sphere's plasmon needs ε₁ near −3.5 and a small ε₂.", "From 1.89 eV to 2.51 eV, ε₁ is negative for one polarisation and positive for another, and that is the widest of several such stretches. But to count as hyperbolic it has to be larger in size than ε₂ in both, and no such range is 0.05 eV wide. Within that stretch it comes nearest at 2.28 eV, where ε is −2.7 + 19i across c and 5.6 + 11i along c.", "The remaining notes are on the crystal's structure and ground state.", "An estimate puts this formula's other structure higher. It rests on a stored DFT result in VASP's r²SCAN+rVV10, shifted by a fit to the scale of our DFT code's r²SCAN+rVV10. Only the shift depends on a structure that a learned potential relaxed."]}, "run_times": {"this_property": ["Our DFT code, r²SCAN+rVV10 single point with independent-particle optics (6 atoms, 486 k-points, 58 empty bands): 6.6 min on 4 vCPUs (AMD EPYC)."]}}